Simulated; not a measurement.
{"formula": "CuMg2GaS4", "space_group": "I-42m", "property": "surface energy and band edges", "of": {"face": "(1 1 0)", "terminations": ["CuGaS2, with Mg2S2 at 1.94 Å beneath it as cut", "Mg2S2, with CuGaS2 at 1.94 Å beneath it as cut"]}, "method": {"name": "r²SCAN on a slab, with HSE06 for the band edges that are marked so", "program": "dft", "known_error": "In our tests on ten faces, ionisation energies were on average 0.4 eV off in HSE06 and 0.8 in r²SCAN, and up to 1.1 and 1.7 too low (MgO), and seven faces' affinities 0.3 and 0.4 eV off on average, and up to 0.9 and 1.2; the surface energy is untested."}, "notes": ["The cut breaks 4.7 Mg–S (2.43 Å), 2.4 Cu–S (2.34 Å) and 2.4 Ga–S (2.30 Å) bonds per nm², for the two new faces together.", "The slab's two sides differ, so its energy and stress are their means, and any pair of numbers is in the order of the terminations.", "The slab is bare and stoichiometric. A learned potential (PET-OMat) chose its cut and starting positions, from which r²SCAN relaxed it, with its middle held. A reconstruction may have been missed.", "The remaining notes are on the crystal's structure and ground state.", "r²SCAN puts Cu's and Ag's filled d levels too high, so such a compound's gap is typically 0.6 to 1.1 eV too narrow, and can close."], "values": {"mean_surface_energy_J_per_m2": 0.61, "ionisation_energy_eV": [5.87, 5.39], "electron_affinity_eV": [3.81, 3.33], "ionisation_energy_hse06_eV": [6.57, 6.16], "electron_affinity_hse06_eV": [3.61, 3.2], "mean_tensile_surface_stress_averaged_over_directions_N_per_m": 0.2, "outer_atoms_move_out_from_slab_middle_A": [{"S": 0.14, "Ga": -0.47, "Cu": -0.51}, {"S": {"least": 0.01, "greatest": 0.26}, "Mg": -0.36}]}, "structure": {"cell": {"a": 5.494, "c": 10.919}, "sites": [["Cu", "2a", 0, 0, 0], ["Mg", "4d", 0, 0.5, 0.25], ["Ga", "2b", 0, 0, 0.5], ["S", "8i", 0.2464, 0.2464, 0.384]], "relaxed_in": "r²SCAN", "starting_structure": "a calculated one, made by putting other elements into a structure from the Materials Project or the Crystallography Open Database and relaxing it with the learned potential PET-OMat", "slab": {"atoms": 40, "thickness_A": 19.4, "surface_cell": {"a": 6.7, "b": 6.7, "gamma": 109.1}}}, "ground_state": {"method": "r²SCAN", "program": "dft", "energy_above_hull_meV_per_atom": 38, "magnetic_order": "none"}, "run_times": {"this_property": ["The learned potential PET-OMat, first guess at the structure, which DFT may not use (8 atoms): 13 s on 4 vCPUs (AMD EPYC).", "The learned potential PET-OMat, screening and relaxations of candidate slabs, 3 runs (at most 128 atoms): from 50 s (1 face) to 5.3 min (13 faces) on 16 vCPUs, summing to 7.4 min.", "r²SCAN single point, 11 runs: from 8 s (40 atoms, 9 k-points, cell with vacuum) to 2.8 min (64 atoms, 49 k-points, cell with vacuum) on 16 vCPUs, summing to 8.0 min.", "r²SCAN single point, 9 runs: from 16 s (8 atoms, 80 k-points) to 92 s (32 atoms, 16 k-points, cell with vacuum) on 4 vCPUs (Intel Xeon), summing to 7.0 min.", "r²SCAN single point, 2 runs: 13 s (8 atoms, 63 k-points) and 32 s (24 atoms, 9 k-points, cell with vacuum) on 4 vCPUs (Intel Xeon).", "r²SCAN relaxation in a fixed cell (24 atoms, 9 k-points, cell with vacuum, 5 steps): 29 s on 4 vCPUs (Intel Xeon 6975P-C).", "r²SCAN relaxation in a fixed cell, 7 runs (cell with vacuum): from 13 s (48 atoms, 9 k-points, 4 steps) to 58 s (80 atoms, 6 k-points, 4 steps) on 16 vCPUs, summing to 3.5 min.", "r²SCAN single point with band energies, 4 runs (cell with vacuum): from 35 s (64 atoms, 9 k-points, bands at 16 k-points) to 3.3 min (80 atoms, 8 k-points, bands at 18 k-points) on 16 vCPUs, summing to 6.0 min.", "r²SCAN single point with band energies (8 atoms, 75 k-points, bands at 1 k-point): 8 s on 4 vCPUs (Intel Xeon).", "HSE06 single point with band energies (8 atoms, 75 k-points, bands at 2 k-points): 17 s on 16 vCPUs (AMD EPYC).", "HSE06 single point, 4 runs (cell with vacuum): from 41 s (24 atoms, 4 k-points) to 2.3 min (48 atoms, 4 k-points) on 16 vCPUs (Intel Xeon), summing to 5.8 min.", "Together these used 8.8 vCPU-hours.", "These runs were for 5 cuts of its faces together."]}}